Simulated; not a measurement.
{"formula": "CeNpS4", "space_group": "P4/mmm", "property": "altermagnetism and spin splitting", "method": {"name": "r²SCAN", "program": "dft", "known_error": "Its classing of a given order agreed with a second analysis for all 137 antiferromagnets in our tests, so it is as sure as the calculated order and structure."}, "notes": ["These values belong to the calculated collinear order, which may well not be the real one, and another order would have others.", "The values leave out spin–orbit coupling.", "The remaining notes are on the crystal's structure and ground state.", "r²SCAN leaves the 4f electron of trivalent Ce at the Fermi level, which can make an insulator a metal. A partly filled 4f shell has several states in r²SCAN, and a calculation can end in one that is up to 0.1 eV per atom above the lowest.", "A partly filled 5f shell has several states in r²SCAN, and a calculation can end in one that is up to 0.1 eV per atom above the lowest, with another gap and another ranking of the magnetic orders.", "The moments on neptunium are the spins alone, without the orbital moment, which opposes the spin and is usually as large or larger. The real moments on neptunium, and their order, may be quite different, or they may vanish.", "r²SCAN puts the filled 5f levels of neptunium too high and the empty ones too low, so the real gap may be much wider than r²SCAN's.", "With spin–orbit coupling a gap in r²SCAN is usually too narrow, so it needn't be nearer the real one than the gap without.", "r²SCAN can choose the wrong magnetic order, or give one to a crystal that really has none."], "caution": "The crystal's structure or ground state is in some doubt; see the notes after the results.", "structure": {"cell": {"a": 4.613, "c": 6.532}, "sites": [["Ce", "1a", 0, 0, 0], ["Np", "1d", 0.5, 0.5, 0.5], ["S", "4i", 0, 0.5, 0.2538]], "relaxed_in": "r²SCAN", "starting_structure": "a calculated one from the Alexandria database"}, "values": {"is_altermagnet": false, "largest_spin_moment_within_a_sphere_μB": 2.94}, "ground_state": {"method": "r²SCAN", "program": "dft", "energy_above_hull_meV_per_atom": 49, "magnetic_order": "antiferromagnetic", "kind_of_order_is_decided_in_this_method": false}, "notes_on_the_results": {"notes": ["In the calculated order, spins are parallel out to 4.61 Å, and opposed in 1/3 of the Np–Np pairs at 6.53 Å and in all at 8.00 Å. The real crystal's pattern can be another.", "It isn't an altermagnet, since a translation takes one spin's atoms to the other's, which makes the two spins' bands the same at every k-point. None of the orders that were searched is one.", "The remaining notes are on the crystal's structure and ground state.", "The magnetic order is undecided, since the lowest states are too close to rank with confidence.", "The gap depends on the order: in r²SCAN and on the same k-points, another state, with a net moment of 3.0 μB per formula unit, has a gap that is 0.09 eV narrower.", "Its Ce comes out tetravalent, with no moment, which is doubtful in a compound without N, O, F or Cl: in our tests Ce was trivalent in all 30 such compounds that had a gap and a measured structure, though most of their formulas ask for that. So the real crystal, if it exists, may have moments on Ce, and then a narrower gap or none, whatever the method's usual error."]}}